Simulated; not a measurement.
{"formula": "Ni2Co3S8", "space_group": "P6_3mc", "property": "altermagnetism and spin splitting", "method": {"name": "r²SCAN", "program": "dft", "known_error": "Its classing of a given order agreed with a second analysis for all 137 antiferromagnets in our tests, and r²SCAN overstated the largest splitting by 40% in the one metal that we set against photoemission (Yang et al., arXiv:2405.12575)."}, "caution": "The crystal's structure or ground state is in some doubt; see the notes after the results.", "structure": {"cell": {"a": 6.59, "c": 10.323}, "sites": [["Ni", "2b", "1/3", "2/3", 0], ["Ni", "2b", "1/3", "2/3", 0.4015], ["Co", "6c", 0.166, 0.834, 0.6874], ["S", "2a", 0, 0, 0.0741], ["S", "2b", "1/3", "2/3", 0.7942], ["S", "6c", 0.1568, 0.8432, 0.3055], ["S", "6c", 0.4867, 0.5133, 0.5586]], "relaxed_in": "r²SCAN", "starting_structure": "a calculated one from the Alexandria database"}, "values": {"is_altermagnet": true, "largest_spin_moment_within_a_sphere_μB": 0.24, "wave_type": "g", "mean_splitting_in_the_top_1_eV_of_filled_states_eV": 0.008, "mean_splitting_in_the_bottom_1_eV_of_empty_states_eV": 0.006, "largest_splitting_in_those_filled_states_eV": 0.053, "largest_spin_polarisation_of_a_current_percent": 0, "is_clearly_below_other_sorts_of_order": false, "best_other_order_less_best_altermagnet_meV_per_magnetic_atom": 0.2}, "ground_state": {"method": "r²SCAN", "program": "dft", "energy_above_hull_meV_per_atom": 98, "magnetic_order": "antiferromagnetic", "kind_of_order_is_decided_in_this_method": false}, "notes_on_the_results": {"notes": ["In the calculated order, spins are opposed in all of the Ni1–Ni1 pairs at 6.41 Å and in none at 6.59 Å. An element's sites are numbered as they come in the structure. The real crystal's pattern can be another.", "It is an altermagnet, of g-wave type. No translation or inversion takes one spin's atoms to the other's, but a sixfold screw rotation does. So the two spins' bands are split, with a sign that changes across four surfaces through Γ. Of the orders that were searched, the best that isn't an altermagnet lies within 4 meV per magnetic atom of it, which is too close to rank. That compares the best order of each sort on the structure and k-points of the search's rougher runs, and so leaves out what each gains by relaxing. An order that alternates from cell to cell is no altermagnet. For each of the 3 distinct ways to double the cell, the one that is most like this order was also run, with no atom moved from this order's own relaxed structure. The lowest of those, which alternates across the (001) planes, lies within 4 meV per magnetic atom of it, which is too close to rank. The energy that is given for the best other order counts the lowest of the doubled cells too.", "The splittings leave out spin–orbit coupling, and are between each band and the same band of the other spin at its k-point. A mean splitting is over a mesh of 251 k-points that is skewed to keep off the planes where symmetry allows no splitting. The largest splitting found in the top 1 eV of the filled states is 0.053 eV, between −0.33 and −0.28 eV from the Fermi level, at a point near k = (0.31, 0.02, 0.38). Bands are paired in order of energy, which understates a splitting where they cross. By its symmetry, a current is unpolarised in every direction. Here k is in the reciprocal axes of the conventional cell.", "The remaining notes are on the crystal's structure and ground state.", "The magnetic order is undecided, since the lowest states are too close to rank with confidence. DFT often gives a metal weak moments that the real one lacks, so this one's may not be real."]}, "run_times": {"this_property": ["r²SCAN single point with band energies (26 atoms, 320 k-points, bands at 125 k-points, spin-polarised): 2.1 min on 16 vCPUs (AMD EPYC).", "r²SCAN single point, 6 runs (spin-polarised): from 30 s (26 atoms, 144 k-points) to 2.5 min (52 atoms, 72 k-points) on 16 vCPUs (AMD EPYC), summing to 7.7 min.", "Together these used 2.6 vCPU-hours."]}}